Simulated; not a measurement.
{"formula": "CoHfCl6", "space_group": "C2/c", "property": "effective masses", "method": {"name": "r²SCAN+U+rVV10 without spin–orbit coupling or phonons, as the bare bands' conductivity masses, averaged over each edge's carriers at 300 K", "program": "The DFT code and BoltzTraP2 26.3.1"}, "notes": ["The layers lie in the ab plane.", "A carrier's mass is the harmonic mean over directions.", "The distance to the next band is the least at one k-point, among the states within 0.1 eV of the edge.", "The moments are held in their order, which a real crystal may have lost at 300 K. Another order, even of nearly the same energy, can halve or double a heavy mass.", "Values are capped at 50 mₑ. A heavier mass is only rough, and the interpolation's noise can make it far too light.", "These masses can depend strongly on the U, and with the same U two codes differed by a quarter in one of our tests. Real carriers in such a crystal may hop as small polarons, which are left out.", "Coordinates of k are in the reciprocal axes of the conventional cell.", "The remaining notes are on the crystal's structure and ground state.", "The crystal's structure is within 0.1 Å of space group P-31c.", "In our tests on five chlorides and bromides, the gap in r²SCAN with a U was up to 1.5 eV too narrow.", "r²SCAN+U+rVV10 can choose the wrong magnetic order, or give one to a crystal that really has none.", "With a U, an order of the d orbitals can distort a crystal far more than it really does."], "caution": "Some of these results are doubtful; see the notes after them.", "values": {"electron_mass_mₑ": 14, "electron_masses_by_direction_mₑ": {"along b": 6.5, "along a": 19, "along c": "over 50"}, "electron_mass_within_layers_mₑ": 9.7, "electron_density_of_states_mass_mₑ": 11, "effective_density_of_conduction_states_at_300_K_per_cm3": 9.2e+20, "conduction_bottom_at": "zone-boundary point k = (0, 1, 0.5)", "distance_to_the_next_conduction_band_of_its_spin_eV": 0.62, "hole_mass_mₑ": 11, "hole_masses_by_direction_mₑ": {"along b": 8.1, "along a": 8.7, "along c": 33}, "hole_mass_within_layers_mₑ": 8.4, "hole_density_of_states_mass_mₑ": 15, "effective_density_of_valence_states_at_300_K_per_cm3": 1.4e+21, "valence_top_at": "Γ", "distance_to_the_next_valence_band_of_its_spin_eV": 0.0}, "structure": {"cell": {"a": 6.195, "b": 10.77, "c": 11.713, "beta": 90.37}, "sites": [["Co", "4e", 0, 0.0013, 0.25], ["Hf", "4e", 0, 0.3334, 0.25], ["Cl", "8f", 0.145, 0.1674, 0.3712], ["Cl", "8f", 0.1759, 0.1571, 0.8689], ["Cl", "8f", 0.1772, 0.4912, 0.3697]], "relaxed_in": "r²SCAN+U+rVV10 (U = 2.3 eV on Co)", "starting_structure": "a calculated one, made by putting other elements into a structure from the Materials Project or the Crystallography Open Database and relaxing it with the learned potential PET-OMat"}, "ground_state": {"method": "r²SCAN+U+rVV10", "program": "dft", "energy_above_hull_meV_per_atom": 0, "magnetic_order": "antiferromagnetic"}, "notes_on_the_results": {"notes": ["Electrons, whose edge lies at the zone-boundary point k = (0, 1, 0.5): 6.48 mₑ along b, 18.9 along a and 5300 along c, with a harmonic mean of 14.5. Within the layers the mass runs from 6.48 mₑ along b to 18.9 along a, with a harmonic mean of 9.65. Their density-of-states mass, with all bands and valleys, is 11.0 mₑ. At the edge's own wavevector, the next band of its spin lies 0.82 eV higher. Among the states within 0.1 eV of the edge, that vertical distance falls to about 0.62 eV.", "The remaining notes are on the crystal's structure and ground state.", "The crystal's relaxation began in space group P-31c with 16 atoms in the primitive cell, and didn't keep that symmetry."], "on_the_method": {"known_error": "We have no test on magnets or on bands as narrow as its electrons' and holes', whose masses depend strongly on the functional and the U, and whose real carriers often hop as small polarons."}}, "run_times": {"this_property": ["r²SCAN+U+rVV10 single point with band energies, 6 runs (16 atoms, 96 k-points, spin-polarised): from 27 s (bands at 2 k-points) to 4.5 min (bands at 320 k-points) on 16 vCPUs, summing to 13 min.", "BoltzTraP2, band interpolation and Boltzmann transport (16 atoms, 14 bands, 403 irreducible k-points): 6 s on 4 vCPUs (AMD EPYC).", "Together these used 3.5 vCPU-hours."]}}